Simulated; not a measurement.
{"material": "amorphous Si₇₀Sr₃₀ oxide", "family": "silicate glasses and oxynitrides", "design": {"base": "Si", "second": "Sr", "second_percent": 30, "third": null, "third_percent": 0, "fourth": null, "fourth_percent": 0, "nitrogen": 0}, "nominal_atomic_percent": {"O": 62.96, "Si": 25.93, "Sr": 11.11}, "method": "One cell of this glass, which learned potentials quenched from the melt and DFT then relaxed. One cell's values scatter about the glass's. Springs kept the hot anions from pairing. So fast a quench leaves more disorder than a real glass has, and the composition may really crystallise or unmix. VASP then calculated the cells in r²SCAN+rVV10 at one k-point, without spin. A cell counts as relaxed if no force is over 0.15 eV/Å. A learned potential proposes how the ions follow a strain or a field, and directions in which it slides are pinned. That can leave one cell's modulus a fifth too high. The moduli are Voigt's averages, an upper bound. Neighbours are counted within 1.32 times the cation's usual distance to its three nearest anions, and their means are over the cations. The mean bond length averages each kind of bond's median. The formation energy is from the elements' crystals and molecules, whose runs had their own cutoff and k-meshes, with no correction. The electrons' responses are plain r²SCAN's. The spectrum is of independent electrons on a finer mesh, with the empty bands raised by HSE06's shift. Tauc's line is fitted where α is 30,000 to 200,000 per cm, and no gap is given where it ends well below the cells' lowest transitions. The index is at 633 nm, from ε∞ in a finite field, with that spectrum's dispersion.", "check_against_measurements": {"summary": "Against measurements on dense films and bulk glasses of oxides and oxynitrides, this method's mean error, and its root-mean-square error in a change, were: density 1% low and 5% (45 cases); Young's modulus 18% low and 21% (29 cases); index 1% high and 3% (34 cases); dielectric constant κ 3% low and 37% (76 cases); Tauc gap 13% low and 23% (31 cases, and 1 with no value). Over amorphous materials of all sorts, they were 1% high and 2% for 50 bond lengths, and 1% high and 13% for 53 coordination numbers. No formation energy or thermal conductivity was compared.", "properties": {"density": {"bar": "met", "least_change_taken_as_resolved": "12%"}, "Young's modulus": {"bar": "missed, with an error in a change of 21% (23% among films), against a bar of 11% and 64% for predicting no change", "least_change_taken_as_resolved": "26%"}, "refractive index": {"bar": "missed, with an error in a change of 4.1% among films, against a bar of 3.5% and 19% for predicting no change", "least_change_taken_as_resolved": "7%"}, "dielectric constant κ": {"bar": "missed, with an error in a change of 37% (45% among films), against a bar of 15% and 90% for predicting no change", "least_change_taken_as_resolved": "57%"}, "Tauc gap": {"bar": "missed, with an error in a change of 23%, against a bar of 9% and 39% for predicting no change", "least_change_taken_as_resolved": "26%"}, "mean bond length": {"bar": "missed, with an error in a change of 2.7% among films, against a bar of 2% and 22% for predicting no change", "least_change_taken_as_resolved": "4%"}, "mean coordination number": {"bar": "missed, with an error in a change of 13% (15% among films), against a bar of 10% and 69% for predicting no change", "least_change_taken_as_resolved": "17%"}}}, "atoms_in_the_cell": {"O": 63, "Si": 26, "Sr": 11}, "density_g_per_cm3": 3.099, "youngs_modulus_gpa": 70.068, "mean_coordination": 4.73, "mean_bond_length_angstrom": 2.0, "formation_energy_ev_per_atom": -3.104, "static_dielectric_constant": 6.637, "refractive_index": 1.581, "tauc_gap_ev": 6.217, "bulk_modulus_gpa": 52.086, "shear_modulus_gpa": 27.46, "electronic_dielectric_constant": 2.465, "hse06_gap_between_levels_at_gamma_ev": 5.244, "failures": [], "structure_from_the_learned_potential": {"cubic_cell_side_angstrom": 11.324, "positions_angstrom": {"O": [[10.92, 9.893, 8.746], [0.432, 1.551, 3.592], [8.361, 9.329, 3.475], [5.445, 0.148, 4.15], [10.626, 5.725, 5.571], [9.123, 5.42, 8.408], [5.599, 7.929, 6.826], [4.025, 0.514, 10.529], [10.504, 8.113, 4.598], [9.972, 7.609, 9.563], [6.536, 8.989, 9.992], [10.539, 1.095, 9.849], [4.673, 5.498, 7.586], [3.654, 5.078, 5.276], [1.64, 10.447, 1.352], [4.273, 4.424, 2.821], [2.949, 0.995, 3.812], [1.484, 9.708, 6.929], [1.257, 8.061, 9.504], [5.214, 1.759, 6.169], [4.611, 9.623, 0.649], [0.624, 0.86, 7.469], [8.242, 2.023, 9.811], [2.042, 2.338, 1.612], [7.086, 5.718, 6.567], [2.442, 4.177, 7.608], [10.992, 9.226, 0.101], [7.992, 9.476, 0.841], [8.39, 10.703, 9.726], [6.136, 1.392, 8.621], [8.354, 7.142, 1.991], [6.487, 6.766, 0.187], [5.991, 3.075, 10.743], [9.712, 10.422, 5.378], [7.383, 4.757, 1.818], [10.777, 9.831, 2.679], [9.62, 1.884, 2.137], [5.083, 10.671, 7.429], [9.529, 1.593, 4.897], [9.095, 0.622, 7.55], [7.418, 0.373, 5.714], [4.352, 7.413, 9.922], [4.61, 0.725, 1.756], [0.06, 3.255, 6.336], [10.226, 3.787, 3.954], [2.114, 3.421, 4.048], [1.046, 7.766, 1.83], [11.232, 5.226, 9.876], [7.06, 3.793, 8.314], [3.731, 7.486, 1.997], [3.854, 9.84, 3.116], [6.098, 8.505, 2.504], [3.556, 1.401, 8.136], [2.038, 5.913, 3.265], [6.671, 6.686, 8.893], [2.029, 2.181, 10.167], [2.007, 10.889, 9.255], [2.394, 5.64, 0.666], [8.821, 3.888, 6.274], [8.896, 5.709, 11.108], [6.445, 0.026, 0.043], [6.719, 2.445, 3.999], [2.432, 6.763, 7.06]], "Si": [[4.152, 0.093, 3.219], [5.906, 7.427, 10.136], [2.324, 6.704, 1.825], [0.87, 10.717, 8.004], [2.804, 0.952, 9.537], [6.252, 1.281, 4.973], [1.893, 2.078, 3.139], [4.846, 11.196, 0.383], [3.06, 4.733, 3.799], [9.913, 9.45, 4.031], [9.842, 5.978, 9.782], [11.187, 8.711, 9.876], [9.044, 0.488, 5.919], [7.688, 8.633, 2.195], [6.772, 2.645, 9.427], [4.561, 8.831, 2.071], [9.146, 0.773, 9.215], [3.195, 5.371, 6.858], [8.057, 4.701, 7.439], [7.747, 6.002, 0.896], [0.548, 9.335, 1.509], [7.368, 10.105, 10.823], [5.016, 0.915, 7.581], [10.338, 4.169, 5.619], [5.916, 6.512, 7.444], [10.238, 2.182, 3.566]], "Sr": [[3.729, 3.531, 0.484], [2.151, 2.124, 6.206], [6.331, 4.776, 4.105], [0.188, 7.653, 6.774], [10.698, 6.21, 3.245], [0.214, 3.06, 8.703], [0.299, 0.976, 0.6], [7.373, 2.345, 1.43], [2.256, 5.998, 9.643], [7.165, 9.609, 7.389], [3.456, 8.872, 8.038]]}}, "structure_relaxed_by_dft": {"cubic_cell_side_angstrom": 11.313, "positions_angstrom": {"O": [[10.886, 9.88, 8.721], [0.431, 1.552, 3.594], [8.397, 9.31, 3.473], [5.438, 0.133, 4.162], [10.578, 5.729, 5.56], [9.12, 5.403, 8.397], [5.59, 7.931, 6.832], [4.007, 0.516, 10.525], [10.586, 8.116, 4.544], [9.928, 7.605, 9.572], [6.517, 8.983, 9.999], [10.533, 1.082, 9.85], [4.677, 5.486, 7.588], [3.675, 5.083, 5.264], [1.676, 10.459, 1.332], [4.277, 4.404, 2.814], [2.941, 0.987, 3.824], [1.478, 9.714, 6.906], [1.234, 8.042, 9.45], [5.21, 1.764, 6.163], [4.6, 9.605, 0.657], [0.592, 0.866, 7.467], [8.243, 2.026, 9.787], [2.047, 2.349, 1.618], [7.087, 5.727, 6.562], [2.44, 4.161, 7.583], [11.007, 9.225, 0.085], [8.015, 9.475, 0.841], [8.366, 10.697, 9.715], [6.121, 1.387, 8.621], [8.354, 7.132, 1.977], [6.46, 6.761, 0.203], [5.99, 3.077, 10.739], [9.732, 10.405, 5.368], [7.359, 4.748, 1.832], [10.794, 9.857, 2.648], [9.609, 1.873, 2.125], [5.048, 10.668, 7.422], [9.518, 1.585, 4.889], [9.085, 0.613, 7.545], [7.417, 0.365, 5.712], [4.331, 7.407, 9.906], [4.597, 0.713, 1.771], [0.049, 3.26, 6.333], [10.211, 3.784, 3.944], [2.115, 3.419, 4.057], [1.076, 7.777, 1.82], [11.215, 5.231, 9.89], [7.039, 3.791, 8.299], [3.766, 7.453, 2.014], [3.844, 9.809, 3.136], [6.115, 8.518, 2.509], [3.535, 1.409, 8.131], [2.044, 5.905, 3.26], [6.666, 6.682, 8.899], [2.007, 2.188, 10.16], [1.986, 10.882, 9.243], [2.396, 5.637, 0.661], [8.796, 3.872, 6.259], [8.859, 5.682, 11.092], [6.428, 0.029, 0.052], [6.717, 2.435, 3.992], [2.44, 6.749, 7.04]], "Si": [[4.141, 0.077, 3.234], [5.887, 7.422, 10.136], [2.342, 6.703, 1.824], [0.851, 10.707, 7.99], [2.785, 0.956, 9.533], [6.251, 1.271, 4.971], [1.895, 2.076, 3.144], [4.826, 11.181, 0.391], [3.066, 4.722, 3.796], [9.955, 9.451, 4.01], [9.816, 5.971, 9.781], [11.159, 8.697, 9.851], [9.048, 0.473, 5.912], [7.705, 8.629, 2.195], [6.766, 2.643, 9.418], [4.57, 8.816, 2.084], [9.14, 0.765, 9.206], [3.208, 5.356, 6.846], [8.044, 4.692, 7.427], [7.723, 5.99, 0.901], [0.581, 9.347, 1.49], [7.356, 10.099, 10.826], [4.996, 0.928, 7.575], [10.312, 4.167, 5.607], [5.914, 6.512, 7.448], [10.223, 2.178, 3.558]], "Sr": [[3.742, 3.533, 0.489], [2.124, 2.107, 6.199], [6.326, 4.77, 4.113], [0.213, 7.642, 6.738], [10.708, 6.194, 3.22], [0.188, 3.07, 8.705], [0.303, 0.996, 0.609], [7.359, 2.336, 1.443], [2.246, 5.986, 9.628], [7.124, 9.633, 7.422], [3.442, 8.858, 7.995]]}}, "run_times": ["melt and quench on the learned potential PET-MAD-S 1.6 (with VASP's single points, to correct its pressure), 6 runs (100 to 102 atoms): 6,147 to 9,124 s each on 4 vCPUs (AMD EPYC).", "r²SCAN+rVV10 relaxation in VASP, 6 runs (100 to 102 atoms): 250 to 1,283 s each on 16 vCPUs (AMD EPYC, Intel Xeon).", "r²SCAN response to a field in VASP, 4 runs (100 atoms): 846 to 1,772 s each on 16 vCPUs (AMD EPYC, Intel Xeon).", "r²SCAN response to a field in VASP (again, by damped steps, as the Born charges had missed their sum rule), 3 runs (100 atoms): 968 to 2,796 s each on 16 vCPUs (AMD EPYC, Intel Xeon).", "r²SCAN+rVV10 force constants in VASP, 4 runs (100 atoms): 420 to 760 s each on 16 vCPUs (AMD EPYC, Intel Xeon).", "r²SCAN+rVV10 elastic constants in VASP, 6 runs (100 to 102 atoms): 762 to 1,230 s each on 16 vCPUs (AMD EPYC, Intel Xeon).", "HSE06 levels in VASP, 4 runs (100 atoms): 158 to 318 s each on 16 vCPUs (AMD EPYC).", "r²SCAN optical spectrum in VASP, 4 runs (100 atoms): 540 to 738 s each on 16 vCPUs (AMD EPYC, Intel Xeon)."]}